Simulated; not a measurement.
{"formula": "Nb2VRh", "space_group": "P4_2/mmc", "property": "optical response and colour of a metal", "method": {"name": "r²SCAN", "program": "dft", "known_error": "In our tests on 21 metals, its reflectance near 633 nm missed the measured one by 4 percentage points in the median, but by 19 to 28 in copper, TiN and AuAl₂, and in an earlier test by 38 in VN."}, "notes": ["The spectrum is that of independent particles, without local fields or spin–orbit coupling. The free electrons' damping isn't calculated, but taken as 0.1 eV. The transitions between bands are smeared by 0.1 eV, and their lifetimes, which would smooth peaks and dips, are left out.", "A reflectance is a flat surface's at normal incidence, and the colour is that of its mirror reflection in daylight. They and ε are means over polarisations. The film is free-standing and has that mean ε, and the sunlight is AM1.5G. The sphere is far smaller than the wavelength, and a value for a range is a mean over photon energy.", "These are the figures of the magnetic order that is given, and can change much with that order. The plasma energy and colour can be far off if the moments are false.", "The lowest plasmon is taken as the first energy at which ε₁ rises through zero with an ε₂ under 2, or under 5 if that zero is sharp. The strongest peak of energy loss can lie far higher. Over 8 eV ε₁ often grazes zero, so the plasmon can be many eV wide, and another zero could have counted. Its energy hasn't been tested against measurement."], "caution": "The crystal's structure or ground state is in some doubt; see the notes after the results.", "values": {"unscreened_plasma_energy_of_free_electrons_eV": 3.38, "least_unscreened_plasma_energy_over_polarisations_eV": 2.67, "polarisation_of_plasmon_and_onset": "across c", "lowest_plasmon_eV": 10.56, "interband_onset_eV": null, "reflectance_percent": {"450 nm": 64, "550 nm": 65, "633 nm": 66, "650 nm": 66}, "permittivity_at_633_nm": {"ε1": -6.4, "ε2": 37}, "interband_ε2": {"0.5 eV": 97, "0.75 eV": 84, "1 eV": 65, "1.25 eV": 62, "1.5 eV": 52, "2 eV": 37, "3 eV": 18, "5 eV": 12}, "plasmonic_quality_−ε1/ε2_at_633_nm": 0.17, "colour_CIELAB": {"L*": 85, "a*": 0, "b*": 1, "C*": 1}, "sunlight_absorbed_by_an_opaque_piece_percent": 32, "daylight_through_a_10_nm_film_percent": 12, "width_of_hyperbolic_range_eV": 0.0, "absorption_of_a_small_sphere_in_water_um2_per_um3": {"400 to 700 nm": 9.9, "700 to 1350 nm": 2.6}, "mean_interband_ε2_from_800_to_2500_nm": 70}, "structure": {"cell": {"a": 5.054, "c": 5.016}, "sites": [["Nb", "4j", 0.2521, 0, 0], ["V", "2f", 0.5, 0.5, 0.25], ["Rh", "2c", 0, 0.5, 0]], "relaxed_in": "r²SCAN", "starting_structure": "a calculated one from the Open Quantum Materials Database"}, "ground_state": {"method": "r²SCAN", "program": "dft", "energy_above_hull_meV_per_atom": 64, "magnetic_order": "antiferromagnetic"}, "notes_on_the_results": {"notes": ["The free electrons' plasma energy is 3.38 eV (3.7 across c and 2.7 along c). The plasmon is given for light polarised across c, where the crystal conducts best. That polarisation's ε₁ first rises through zero at 0.58 eV, but with an ε₂ of 98 that is too damped to count as a plasmon. The lowest zero that is sharp, or has little loss, is the plasmon at 10.56 eV.", "For light polarised across c, the ε₂ of the transitions between bands is already over 1 at 0.3 eV, the lowest energy that is looked at, so no onset is given. A clear window, in which it stays under 1 just above the plasmon, is looked for only where the plasmon lies under 5 eV.", "At 633 nm, by axis, ε is −9.9 + 37i across c and 0.76 + 38i along c. Depending on the polarisation, it reflects 68% across c and 63% along c, a contrast of 5 points.", "The absorption of a small sphere of it in water has no strong, clear peak between 0.5 and 5 eV, but rises to 44 μm² per μm³ by 5 eV. The sphere's plasmon needs ε₁ near −3.5 and a small ε₂.", "From 1.62 eV to 1.99 eV, ε₁ is negative for one polarisation and positive for another, and that is the widest of several such stretches. But to count as hyperbolic it has to be larger in size than ε₂ in both, and no such range is 0.05 eV wide. Within that stretch it comes nearest at 1.80 eV, where ε is −13 + 39i across c and 2.6 + 37i along c.", "The remaining notes are on the crystal's structure and ground state.", "Only some starts reach its moments, and DFT often gives such a metal moments that the real one lacks, so this one's may not be real."]}, "run_times": {"this_property": ["r²SCAN single point with independent-particle optics (8 atoms, 686 k-points, 136 bands, k·p interpolation between the k-points, spin-polarised): 4.1 min on 4 vCPUs (Intel Xeon)."]}}